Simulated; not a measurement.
{"formula": "LiMoSiO4", "space_group": "Cmcm", "property": "altermagnetism and spin splitting", "method": {"name": "r²SCAN+U (U = 2.7 eV on Mo)", "program": "dft", "known_error": "Its classing of a given order agreed with a second analysis for all 137 antiferromagnets in our tests, so it is as sure as the calculated order and structure."}, "notes": ["These values belong to the calculated collinear order, which may well not be the real one, and another order would have others.", "The remaining notes are on the crystal's structure and ground state.", "The gap in r²SCAN+U may be too narrow, but a U on Mo or W can also open a gap in a crystal that is really a metal.", "r²SCAN+U can choose the wrong magnetic order, or give one to a crystal that really has none."], "caution": "The crystal's structure or ground state is in some doubt; see the notes after the results.", "structure": {"cell": {"a": 5.612, "b": 8.491, "c": 6.161}, "sites": [["Li", "4c", 0, 0.3372, 0.25], ["Mo", "4a", 0, 0, 0], ["Si", "4c", 0, 0.6502, 0.25], ["O", "8f", 0, 0.2464, 0.5326], ["O", "8g", 0.2309, 0.5258, 0.25]], "relaxed_in": "r²SCAN+U (U = 2.7 eV on Mo)", "starting_structure": "a calculated one from the Alexandria database"}, "values": {"is_altermagnet": false, "largest_spin_moment_within_a_sphere_μB": 1.74, "best_other_order_less_best_altermagnet_meV_per_magnetic_atom": -0.7}, "ground_state": {"method": "r²SCAN+U", "program": "dft", "energy_above_hull_meV_per_atom": 0, "magnetic_order": "antiferromagnetic"}, "notes_on_the_results": {"notes": ["In the calculated order, spins are opposed in all of the Mo–Mo pairs at 3.08 Å. The real crystal's pattern can be another.", "It isn't an altermagnet, since a translation takes one spin's atoms to the other's, which makes the two spins' bands the same at every k-point. Of the orders that were searched, the best altermagnet lies 0.7 meV per Mo higher. That compares the best order of each sort on the structure and k-points of the search's rougher runs, and so leaves out what each gains by relaxing.", "The remaining notes are on the crystal's structure and ground state.", "A U works against bonds between atoms of Mo or W, and favours moments in their place. In this crystal, atoms of Mo or W have moments, and their polyhedra share edges or faces. Not all such neighbours really bond. But if these do, their moments, their couplings and the gap may be false, and a form with shorter bonds may be more stable. An oxide may also seem much more stable than it is: of 36 with such moments, the U lowered the energy above the hull in 28, and by over 100 meV per atom in 11."]}}